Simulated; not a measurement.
{"formula": "Bi6SiTe10", "space_group": "R-3m", "property": "lattice thermal conductivity", "of": {"temperature_K": 300}, "method": {"name": "harmonic phonons by finite displacements in r²SCAN+rVV10", "program": "Our DFT code for the forces and phonopy 4.13 for the interpolation, with our own scripts for the force constants and sums", "known_error": "In our tests of r²SCAN, 11 of 136 crystals with a measured structure had an imaginary mode, and in 7 crystals whose lowest mode was at 20i to 73i cm⁻¹, VASP's lay within 9 cm⁻¹ of it."}, "notes": ["Wavevectors q are in the reciprocal axes of the conventional cell.", "The vibrations are calculated without spin–orbit coupling, which can shift them with such heavy atoms.", "The remaining notes are on the crystal's structure and ground state.", "Without spin–orbit coupling, the gap in r²SCAN+rVV10 of a compound of Pb, Bi or Po can be far wider than the real one, as it is in PbTe and Bi₂Te₃.", "With spin–orbit coupling a gap in r²SCAN+rVV10 is usually too narrow, so it needn't be nearer the real one than the gap without."], "structure": {"cell": {"a": 4.353, "c": 104.715}, "sites": [["Bi", "6c", 0, 0, 0.2368], ["Bi", "6c", 0, 0, 0.2984], ["Bi", "6c", 0, 0, 0.4692], ["Si", "3a", 0, 0, 0], ["Te", "6c", 0, 0, 0.0515], ["Te", "6c", 0, 0, 0.1162], ["Te", "6c", 0, 0, 0.181], ["Te", "6c", 0, 0, 0.3482], ["Te", "6c", 0, 0, 0.4133]], "relaxed_in": "r²SCAN+rVV10", "starting_structure": "a guess, made by putting other elements into another crystal's structure, and relaxing or resizing it with learned potentials"}, "values": {"conductivity_W_per_m_K": null}, "ground_state": {"method": "r²SCAN+rVV10", "program": "our DFT code", "energy_above_hull_meV_per_atom": 53, "magnetic_order": "none"}, "notes_on_the_results": {"notes": ["No conductivity was calculated, since the Boltzmann equation needs every phonon to be real.", "There are imaginary modes at 4 of the 4 wavevectors that were calculated. The lowest calculated mode is 37i cm⁻¹ at q = (1/2, 0, 1/2). It has 51% of its kinetic energy on Si, 38% on Bi and 11% on Te, and moves the atoms mostly perpendicular to c. Si moves furthest. So the crystal would distort at 0 K, unless zero-point motion prevents it. Heat can make such a structure stable, which harmonic phonons can't show.", "The remaining notes are on the crystal's structure and ground state.", "Spin–orbit coupling takes the ground state's density of states at the Fermi level from 0.00 to 0.02 per eV per atom."]}, "run_times": {"this_property": ["Our DFT code, r²SCAN+rVV10 single point, 64 runs: from 18 s (17 atoms, 200 k-points) to 6.1 min (34 atoms, 100 k-points) on 16 vCPUs (AMD EPYC), summing to 3.2 h.", "Our DFT code, r²SCAN DFPT permittivity and Born charges with their ground state (17 atoms, 100 k-points, 675-point k-mesh for the density and further k-points of its own for the field's response): 6.1 min on 16 vCPUs (AMD EPYC).", "phonopy, phonon spectrum and thermal properties from given force constants (17 atoms): 5 s on 4 vCPUs (Intel Xeon).", "phonopy, phonon density of states from given force constants (17 atoms): 3 s on 4 vCPUs (Intel Xeon).", "Together these used 53 vCPU-hours."]}}